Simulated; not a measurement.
{"formula": "SrAg2Sn2", "space_group": "P4/nmm", "property": "optical response and colour of a metal", "method": {"name": "r²SCAN", "program": "dft", "known_error": "In our tests on 21 metals, its reflectance near 633 nm missed the measured one by 4 percentage points in the median, but by 19 to 28 in copper, TiN and AuAl₂, and in an earlier test by 38 in VN."}, "notes": ["The spectrum is that of independent particles, without local fields or spin–orbit coupling. The free electrons' damping isn't calculated, but taken as 0.1 eV. The transitions between bands are smeared by 0.1 eV, and their lifetimes, which would smooth peaks and dips, are left out.", "A reflectance is a flat surface's at normal incidence, and the colour is that of its mirror reflection in daylight. They and ε are means over polarisations. The film is free-standing and has that mean ε, and the sunlight is AM1.5G. The sphere is far smaller than the wavelength, and a value for a range is a mean over photon energy. The dip is the lowest clear local minimum from 390 to 750 nm, and its place is only rough.", "r²SCAN puts the filled d bands of Ag too high, so any transitions from them begin too low, in a true metal by some tenths of an eV.", "The lowest plasmon is taken as the first energy at which ε₁ rises through zero with an ε₂ under 2, or under 5 if that zero is sharp. The strongest peak of energy loss can lie far higher. Over 8 eV ε₁ often grazes zero, so the plasmon can be many eV wide, and another zero could have counted. Its energy hasn't been tested against measurement."], "structure": {"origin_choice": 2, "cell": {"a": 4.671, "c": 11.689}, "sites": [["Sr", "2c", 0.25, 0.25, 0.2417], ["Ag", "2a", 0.75, 0.25, 0], ["Ag", "2c", 0.25, 0.25, 0.6389], ["Sn", "2b", 0.75, 0.25, 0.5], ["Sn", "2c", 0.25, 0.25, 0.8703]], "relaxed_in": "r²SCAN", "starting_structure": "a calculated one from the Open Quantum Materials Database"}, "values": {"unscreened_plasma_energy_of_free_electrons_eV": 5.3, "least_unscreened_plasma_energy_over_polarisations_eV": 4.67, "polarisation_of_plasmon_and_onset": "across c", "lowest_plasmon_eV": 11.54, "interband_onset_eV": null, "reflectance_percent": {"450 nm": 42, "550 nm": 38, "633 nm": 59, "650 nm": 63}, "permittivity_at_633_nm": {"ε1": -5.8, "ε2": 6.7}, "dip_in_reflectance": {"wavelength_nm": 510, "reflectance_percent": 32}, "interband_ε2": {"0.5 eV": 53, "0.75 eV": 33, "1 eV": 32, "1.25 eV": 18, "1.5 eV": 10, "2 eV": 6.3, "3 eV": 11, "5 eV": 5.0}, "plasmonic_quality_−ε1/ε2_at_633_nm": 0.87, "colour_CIELAB": {"L*": 71, "a*": 18, "b*": 2, "C*": 18}, "sunlight_absorbed_by_an_opaque_piece_percent": 36, "daylight_through_a_10_nm_film_percent": 53, "width_of_hyperbolic_range_eV": 0.0, "absorption_of_a_small_sphere_in_water_um2_per_um3": {"400 to 700 nm": 25, "700 to 1350 nm": 5.7}, "mean_interband_ε2_from_800_to_2500_nm": 27}, "ground_state": {"method": "r²SCAN", "program": "dft", "energy_above_hull_meV_per_atom": 21, "magnetic_order": "none"}, "notes_on_the_results": {"notes": ["The free electrons' plasma energy is 5.30 eV (5.6 across c and 4.7 along c). The plasmon is given for light polarised across c, where the crystal conducts best. That polarisation's ε₁ first rises through zero at 2.39 eV, but with an ε₂ of 6.1 that is too damped to count as a plasmon. The lowest zero that is sharp, or has little loss, is the plasmon at 11.54 eV.", "Up to 8 eV, the mean ε₂ of the transitions between bands has a local peak of 12 at 2.9 eV. For light polarised across c, the ε₂ of the transitions between bands is already over 1 at 0.3 eV, the lowest energy that is looked at, so no onset is given. A clear window, in which it stays under 1 just above the plasmon, is looked for only where the plasmon lies under 5 eV.", "At 633 nm, by axis, ε is −7.2 + 6.8i across c and −3.2 + 6.7i along c. Depending on the polarisation, it reflects 65% across c and 49% along c, a contrast of 16 points.", "Between 0.5 and 5 eV, a small sphere of it in water absorbs with its most prominent peak at 2.16 eV, where its cross-section for each volume is 36 μm² per μm³ and ε is −3.9 + 6.0i for the polarisation that absorbs most. By 5 eV that cross-section has risen further, to 102. The sphere's plasmon needs ε₁ near −3.5 and a small ε₂.", "From 2.89 eV to 3.31 eV, ε₁ is negative for one polarisation and positive for another, and that is the widest of several such stretches. But to count as hyperbolic it has to be larger in size than ε₂ in both, and no such range is 0.05 eV wide. Within that stretch it comes nearest at 3.04 eV, where ε is −1.2 + 11i across c and 1.4 + 11i along c.", "The remaining notes are on the crystal's structure and ground state.", "The crystal lies 21 meV per atom above another structure of this formula, a measured one (COD 7209363) in space group I4/mmm."]}, "run_times": {"this_property": ["r²SCAN single point with independent-particle optics (10 atoms, 256 k-points, 128-point k-mesh for the optics, 159 bands, k·p interpolation between the k-points): 2.1 min on 4 vCPUs (Intel Xeon)."]}}